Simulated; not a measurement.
{"formula": "LiBaLaCl6", "space_group": "P-31c", "property": "orbital make-up of the electronic states", "method": {"name": "r²SCAN+rVV10, with Löwdin's projections of the states", "program": "our DFT code", "known_error": "In our tests on 61 crystals, our DFT code and VASP agreed within 0.05 eV on a centre and 1 point on a share nine times in ten, but another choice of orbitals often changes a share by 10 to 60% of itself, and typically moves a centre by 0.1 eV, or by 0.3 for an early metal's d and 0.7 for a metal's p."}, "notes": ["Our DFT code projects the states on free atoms' orbitals, made orthogonal by Löwdin's method, and our own script averages over energy, so counts and shares are approximate.", "A shell's centre is the mean energy of the middle 80% of its filled states, over all its element's atoms, and its marks are the means around their 10% and 90% points. Its count includes its share of the bonds, so a formally empty shell has one too.", "Energies are from the valence-band top, and states are counted down to −12 eV, or −17 for Ba 5p, La 5d and Cl 3p. A shell may have gaps between its marks, so its centre is a mean and needn't be a level. Weight in a distant band can pull a mark far out, and the centre too.", "The shares of the highest filled and the lowest empty state are means over any states that are degenerate with them. Those within 0.3 eV can differ, since a flatter band nearby can outweigh that state.", "The rest of the states lies in shells that aren't named, such as most elements' outer s, or in no orbital, as between the atoms. Most metals' empty p shells aren't projected on, so their neighbours' counts and shares take in part of that weight.", "The empty d shell of Ba is projected on for the shares, and not for the counts.", "The d shells of Ba and La are wide enough to take in part of the neighbours' states, so their weight in the filled states can be too high.", "The f shell of La is empty in the free atom, so its count is mixed in from other states, and its weight in the filled states depends much on the projection.", "r²SCAN puts the empty f levels of La too low, so their share of the lowest empty states can be too high.", "These states are calculated without spin–orbit coupling, which would split Ba 5p.", "The remaining notes are on the crystal's structure and ground state.", "The gap of a halide in r²SCAN+rVV10 is typically 25 to 35% too narrow, by our tests."], "structure": {"cell": {"a": 6.907, "c": 13.181}, "sites": [["Li", "2c", "1/3", "2/3", 0.25], ["Ba", "2b", 0, 0, 0], ["La", "2d", "2/3", "1/3", 0.25], ["Cl", "12i", 0.0223, 0.3728, 0.1344]], "relaxed_in": "r²SCAN+rVV10", "starting_structure": "a calculated one from the Alexandria database"}, "values": {"filled_shells": {"Ba 5p": {"electrons_per_atom": 6.0, "centre_eV": -10.22, "lower_mark_eV": -10.8, "upper_mark_eV": -10.2}, "La 5d": {"electrons_per_atom": 1.5, "centre_eV": null, "lower_mark_eV": null, "upper_mark_eV": -0.6}, "La 4f": {"electrons_per_atom": 0.2, "centre_eV": -0.51, "lower_mark_eV": -1.3, "upper_mark_eV": -0.1}, "Cl 3p": {"electrons_per_atom": 5.6, "centre_eV": -0.83, "lower_mark_eV": -1.8, "upper_mark_eV": -0.1}}, "shares_within_0.3_eV_of_the_valence_band_top_percent": {"Cl 3p": 96, "La 4f": 1, "La 5d": 1, "Ba 5d": 1, "the rest": 1}, "shares_within_0.3_eV_of_the_conduction_band_bottom_percent": {"La 4f": 96, "Cl 3p": 1, "Ba 5d": 1, "the rest": 1}, "shares_of_the_highest_filled_state_percent": {"Cl 3p": 98, "La 4f": 1, "the rest": 1}, "shares_of_the_lowest_empty_state_percent": {"La 4f": 98, "Ba 5d": 1, "the rest": 1}}, "ground_state": {"method": "r²SCAN+rVV10", "program": "our DFT code", "energy_above_hull_meV_per_atom": 112, "magnetic_order": "none"}, "notes_on_the_results": {"notes": ["Part of La 5d lies far down, among the s bands, which pull its lower mark down to −13.1 eV, and can pull its centre too, which comes out at −2.99 eV, so neither is given as a value.", "The highest energy at which Ba 5p holds most of the states is −10.19 eV, and the next band begins 8.15 eV above that."]}, "run_times": {"this_property": ["Our DFT code, r²SCAN+rVV10 single point with density of states, 2 runs (18 atoms, 75 k-points, 500-point k-mesh for the density of states): 28 to 45 s each on 16 vCPUs (Intel Xeon).", "Of these, the runs added for the analysis of the shells (methods run: r²SCAN+rVV10) used 12 vCPU-minutes.", "Of these, the runs added for the analysis of the band edges (methods run: r²SCAN+rVV10) used 7.5 vCPU-minutes.", "A calculation may also rest on runs that weren't added for it."]}}